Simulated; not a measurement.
{"formula": "K3(CO3)F", "space_group": "R-3c", "property": "surface energy and band edges", "of": {"face": "(0 0 0 1)", "termination": "half a plane of F, with K3CO3 at 1.34 Å beneath it as cut"}, "method": {"name": "r²SCAN on a slab, with HSE06 for the band edges that are marked so", "program": "dft", "known_error": "In our tests on ten faces, ionisation energies were on average 0.4 eV off in HSE06 and 0.8 in r²SCAN, and up to 1.1 and 1.7 too low (MgO), and seven faces' affinities 0.3 and 0.4 eV off on average, and up to 0.9 and 1.2; the surface energy is untested."}, "notes": ["The band edges are the crystal's own, and leave out the face's states in the gap.", "The cut leaves half of one plane on each side, and a face that ends in a whole plane can have very different values.", "The cut breaks 12.6 K–O (2.87 Å) and 6.3 K–F (2.58 Å) bonds per nm², for the two new faces together.", "The slab is bare and stoichiometric. A learned potential (PET-OMat) chose its cut and starting positions, from which r²SCAN relaxed it, with its middle held. A reconstruction may have been missed.", "The remaining notes are on the crystal's structure and ground state.", "The gap in r²SCAN is typically 20 to 30% too narrow, by our tests."], "caution": "Some of these results are doubtful; see the notes after them.", "values": {"surface_energy_J_per_m2": 0.35, "ionisation_energy_eV": 4.72, "electron_affinity_eV": 0.04, "ionisation_energy_hse06_eV": 5.64, "electron_affinity_hse06_eV": -0.24, "gap_at_face_eV": 3.81, "filled_surface_states_above_valence_top_eV": 0.11, "empty_surface_states_below_conduction_bottom_eV": 0.76, "tensile_surface_stress_averaged_over_directions_N_per_m": 0.1, "outer_atoms_move_out_from_slab_middle_A": {"F": -0.21}}, "structure": {"cell": {"a": 7.421, "c": 16.106}, "sites": [["K", "18e", 0.4305, 0, 0.25], ["C", "6a", 0, 0, 0.25], ["O", "18e", 0.8254, 0, 0.25], ["F", "6b", 0, 0, 0]], "relaxed_in": "r²SCAN", "starting_structure": "a measured one from the Crystallography Open Database", "slab": {"atoms": 96, "thickness_A": 16.1, "surface_cell": {"a": 7.42, "b": 12.85, "gamma": 90.0}}}, "ground_state": {"method": "r²SCAN", "program": "dft", "energy_above_hull_meV_per_atom": 3, "magnetic_order": "none"}, "notes_on_the_results": {"notes": ["The lowest of the face's empty states lies only 0.80 eV under the vacuum level, and so may reach well outside the face."]}, "run_times": {"this_property": ["The learned potential PET-OMat, first guess at the structure, which DFT may not use (16 atoms): 18 s on 4 vCPUs (Intel Xeon).", "The learned potential PET-OMat, screening and relaxations of candidate slabs, 4 runs: from 2.3 min (at most 128 atoms, 1 face) to 16 min (at most 128 atoms, 12 faces) on 16 vCPUs (AMD EPYC), summing to 26 min.", "r²SCAN relaxation in a fixed cell, 6 runs (6 k-points, cell with vacuum): from 25 s (48 atoms, 6 steps) to 55 s (96 atoms, 4 steps) on 16 vCPUs (AMD EPYC), summing to 4.0 min.", "r²SCAN single point, 8 runs (cell with vacuum): from 8 s (64 atoms, 2 k-points) to 37 s (96 atoms, 6 k-points) on 16 vCPUs (AMD EPYC), summing to 2.7 min.", "r²SCAN single point, 4 runs: from 13 s (16 atoms, 42 k-points) to 38 s (48 atoms, 4 k-points, cell with vacuum) on 4 vCPUs, summing to 88 s.", "r²SCAN single point with band energies, 3 runs (6 k-points, cell with vacuum): from 48 s (80 atoms, bands at 17 k-points) to 94 s (96 atoms, bands at 17 k-points) on 16 vCPUs (AMD EPYC), summing to 3.6 min.", "r²SCAN single point with band energies (16 atoms, 3×3×3 k-mesh, bands at 1 k-point): 7 s on 4 vCPUs (AMD EPYC).", "HSE06 single point, 4 runs: from 8 s (16 atoms, 3×3×3 k-mesh) to 94 s (64 atoms, 4 k-points, cell with vacuum) on 16 vCPUs (AMD EPYC), summing to 3.5 min.", "Together these used 11 vCPU-hours.", "These runs were for 3 cuts of its faces together."]}}